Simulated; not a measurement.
{"formula": "V7S8", "space_group": "P-1", "property": "lattice thermal conductivity", "of": {"temperature_K": 300}, "method": {"name": "the phonons' Boltzmann equation with three-phonon, four-phonon and isotope scattering but none by electrons or spins, and wave-like tunnelling between branches, on forces from r²SCAN", "program": "The DFT code, phono3py 4.13 and FourPhonon 1.3, with our own scripts for the force constants", "known_error": "In our test of r²SCAN near 300 K on 44 crystals that are bonded in three dimensions, it lay typically 13% above single crystals' measured values and 50% above polycrystals', and one in ten was off by a factor of 2. None of those was a metal or a magnet, or held hydrogen."}, "notes": ["The conductivity is a mean over directions, for the perfect lattice as it is at 0 K, whether or not that survives to this temperature.", "The force constants were fitted to the forces in 142 randomly displaced supercells, without the long-range forces of Born charges, which need a gap.", "In r²SCAN the crystal has no gap, or one of under 0.1 eV. Heat that electrons carry, which is most of a good metal's, is left out, and so is their scattering of phonons. In our test, InAs, InSb and black phosphorus, whose calculated gaps are under 0.1 eV, came within 13% of their measured conductivities. Cu, TiC and θ-TaN came within 15% of the lattice's part in published calculations that have that scattering, but W was 4 times as high. Al was about 2 to 3.5 times as high as published even without it. TiN, HfN, TaC and NbC, which were checked for their high values, were 4 to 9 times as high as published lattice parts.", "The strongest bonds set the cubic forces' share, which says little of a loosely held atom.", "The carriers' medians are weighted by the heat that each mode carries, and that of the free path needn't be the product of the other two. These medians follow whichever modes still carry the heat, so more scattering can raise them.", "Branches are counted from the lowest at each wavevector.", "The phonons' mesh has 567 wavevectors, and a listed mode's share of the heat is that of all its equivalent wavevectors together. The modes nearest Γ also stand for the longer waves that the mesh misses, so their shares, and those of the lowest frequencies, depend on the mesh.", "Tunnelling between branches is in the conductivity, and is left out of the shares of the heat and of the medians.", "An element's sites are numbered in the order in which the structure lists them.", "The heat capacity and the diffusivity too are the vibrations' alone.", "The supercells' electrons are smeared by 0.2 eV, which weakens any anomaly that comes from the Fermi surface.", "Wavevectors q are in the reciprocal axes of the conventional cell.", "The remaining notes are on the crystal's structure and ground state.", "A non-collinear magnetic order, of which none was calculated, may be lower.", "r²SCAN can give a metal moments that are too large, or that the real one lacks, and can choose the wrong order.", "r²SCAN's large moments on V made several metals' volumes over 5% too large in our tests."], "caution": "Some of these results are doubtful; see the notes after them.", "values": {"conductivity_W_per_m_K": 8.8, "conductivity_by_axis_W_per_m_K": {"a": 7.9, "b": 7.7, "c": 9.8}, "principal_conductivities_W_per_m_K": [7.6, 8.2, 11], "isotopically_pure_conductivity_W_per_m_K": 8.8, "conductivity_in_100_nm_grains_W_per_m_K": 5.3, "conductivity_by_axis_within_one_100_nm_grain_W_per_m_K": {"a": 4.7, "b": 4.6, "c": 6.0}, "frequency_below_which_heat_is_carried_in_100_nm_grains_cm-1": {"50%": 89, "90%": 171}, "percent_of_heat_by_the_lowest_three_branches_in_100_nm_grains": 76, "lattice_thermal_diffusivity_mm2_per_s": 3.9, "isochoric_heat_capacity_MJ_per_m3_K": 2.26, "heat_carriers": {"median_free_path_nm": 57, "median_speed_km_per_s": 3.5, "median_lifetime_ps": 14, "percent_of_heat_capacity_that_carries_half_the_heat": 0.96}, "frequency_below_which_heat_is_carried_cm-1": {"50%": 77, "90%": 143}, "percent_of_heat_by_frequency_cm-1": {"0 to 40": 12, "40 to 60": 23, "60 to 80": 19, "80 to 100": 21, "100 to 120": 10, "120 to 140": 4, "140 to 160": 3, "160 to 180": 2, "over 180": 5}, "percent_of_heat_by_branch": {"1": 33, "2": 22, "3": 29, "4": 2, "5": 1, "6": 1, "7 to 45": 11}, "modes_that_carry_the_most_heat": [{"branch": 3, "at": "q = (0, 0, 1/9)", "equivalent_wavevectors": 2, "frequency_cm-1": 43, "speed_km_per_s": 6.6, "lifetime_ps": 90, "percent_of_heat": 4.4}, {"branch": 3, "at": "q = (1/7, 0, 0)", "equivalent_wavevectors": 2, "frequency_cm-1": 48, "speed_km_per_s": 6.0, "lifetime_ps": 50, "percent_of_heat": 2.4}, {"branch": 3, "at": "q = (1/7, 2/9, 1/9)", "equivalent_wavevectors": 2, "frequency_cm-1": 64, "speed_km_per_s": 5.7, "lifetime_ps": 40, "percent_of_heat": 1.3}, {"branch": 1, "at": "q = (1/7, 0, 0)", "equivalent_wavevectors": 2, "frequency_cm-1": 27, "speed_km_per_s": 3.5, "lifetime_ps": 78, "percent_of_heat": 1.2}, {"branch": 3, "at": "q = (1/7, 1/9, 1/9)", "equivalent_wavevectors": 2, "frequency_cm-1": 51, "speed_km_per_s": 6.5, "lifetime_ps": 23, "percent_of_heat": 1.2}, {"branch": 3, "at": "q = (0, 1/9, 0)", "equivalent_wavevectors": 2, "frequency_cm-1": 45, "speed_km_per_s": 6.6, "lifetime_ps": 24, "percent_of_heat": 1.2}, {"branch": 2, "at": "q = (0, 1/9, 1/9)", "equivalent_wavevectors": 2, "frequency_cm-1": 25, "speed_km_per_s": 3.6, "lifetime_ps": 75, "percent_of_heat": 1.1}, {"branch": 2, "at": "q = (0, 1/9, 0)", "equivalent_wavevectors": 2, "frequency_cm-1": 27, "speed_km_per_s": 4.2, "lifetime_ps": 52, "percent_of_heat": 1.1}], "heat_capacity_weighted_anharmonic_linewidth_percent_of_frequency": 0.83, "cubic_forces_at_classical_thermal_displacements_percent_of_harmonic": 17, "four_phonon_percent_of_heat_carrying_phonons_scattering": 3, "tunnelling_percent_of_conductivity": 3}, "structure": {"cell": {"a": 6.925, "b": 7.015, "c": 6.731, "alpha": 58.68, "beta": 75.11, "gamma": 60.7}, "sites": [["V", "1a", 0, 0, 0], ["V", "1c", 0, 0.5, 0], ["V", "1d", 0.5, 0, 0], ["V", "2i", -0.0053, 0.7317, 0.498], ["V", "2i", 0.4914, 0.259, 0.4848], ["S", "2i", 0.1669, 0.0392, 0.2588], ["S", "2i", 0.1694, 0.549, 0.2385], ["S", "2i", 0.334, 0.9603, 0.7484], ["S", "2i", 0.3326, 0.4561, 0.7438]], "relaxed_in": "r²SCAN", "starting_structure": "a calculated one from the Alexandria database"}, "ground_state": {"method": "r²SCAN", "program": "dft", "energy_above_hull_meV_per_atom": 8, "magnetic_order": "ferrimagnetic", "kind_of_order_is_decided_in_this_method": false}, "notes_on_the_results": {"notes": ["The direction of the lowest principal value lies 20° from b.", "The forces are those of the ferrimagnetic state that was calculated, at 0 K. Its spins then have less symmetry than the crystal, so the fit averages the force constants over their domains, and misses the harmonic forces by 5.7%. Heat that the spins carry is left out, and so is their scattering of phonons. That scattering would lower the lattice's part, above all where the spins are disordered.", "The conductivity would be 3% higher without four-phonon scattering, and 1% higher in the relaxation-time approximation.", "Our own correction for the longest sound waves, which phono3py's mesh samples poorly, gives 12% of the conductivity.", "The grains' walls are taken to scatter every phonon. The conductivity in grains includes 0.25 W/(m K) of tunnelling, which was calculated again with the walls' scattering added to the modes' widths. The values by axis within one grain include tunnelling.", "By the fitted force constants, the lowest optical mode at Γ is 108 cm⁻¹, with 73% of its kinetic energy on V (19% on V4 and 19% on V3) and 27% on S (10% on S4); and the lowest mode of the waves that double the cell, at q = (1/2, 0, 0), is 85 cm⁻¹, moving the atoms mostly along b, with 66% of its kinetic energy on V (33% on V4 and 16% on V2) and 34% on S (17% on S2 and 13% on S1). A mode can be low because its atoms are heavy, so these shares needn't show which atom is held most loosely.", "A separate calculation of its harmonic spectrum, by frozen waves, found no imaginary mode at its own wavevectors.", "The remaining notes are on the crystal's structure and ground state.", "The magnetic order is undecided, since the lowest states are too close to rank with confidence.", "In its magnetic order, a distortion shifts atoms by up to 0.04 Å, which is averaged out in the structure that is given.", "The ground state's bands, in r²SCAN, touch or overlap only slightly, and that functional can close a real gap."]}, "run_times": {"this_property": ["Drawing of randomly displaced supercells: 2 s on 4 vCPUs (AMD EPYC).", "r²SCAN single point, 146 runs (spin-polarised): from 36 s (60 atoms, 16 k-points) to 3.8 min (75 atoms, 48 k-points) on 16 vCPUs (AMD EPYC), summing to 3.1 h.", "phono3py and FourPhonon, phonon Boltzmann transport with three-phonon scattering and randomly sampled four-phonon processes, after a fit of force constants to given forces (15 atoms, 567 three-phonon q-points): 10 min on 16 vCPUs (AMD EPYC).", "Together these used 52 vCPU-hours."]}}